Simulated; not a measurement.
{"subject": "Diffusion of one Rh adatom on Fe(110)", "series": ["Adatoms on Fe(110), in which the adatom changes", "Rh adatoms on metals' bcc (110) faces, in which the substrate's metal changes"], "substrate": "The cell has Fe₆₄ and one adatom, in 9.91 × 9.91 Å at 109°, and is 21.6 Å high. It was cut from the bcc crystal (a = 2.861 Å in RPBE), with close-packed rows along x, and its lowest 32 atoms are held. In RPBE the slab's moments of over 0.3 μB are all parallel. The clean slab was relaxed in each semilocal method, also from one random shake, which found nothing lower by over 0.02 eV. No other reconstruction was tried, whatever the real face does.", "method": {"RPBE": "Plane-wave PAW in the DFT code, with a cutoff of 420 eV (the middle of a smooth one), 3 × 3 k-points centred on Γ, Gaussian smearing of 0.15 eV extrapolated to zero, and a dipole correction. Spin is collinear, with a free moment. Each site and saddle is converged to 0.03 eV/Å on DFT's own forces, and each saddle's DFT curvature along its path is negative or nearly zero, unless a doubt says otherwise. Forces had an SCF tolerance of 1e-6 eV an atom, which is looser than the default. Each energy had the default, and the program's search for lower electronic states. In a magnetic slab that search keeps the order of the slab's moments.", "r²SCAN+rVV10": "Converged in the same way at its own lattice constant (-0.2%), with a cutoff of 510 eV. Its points began at RPBE's, and it had no search of its own for other sites or paths.", "search": "The learned potential PET-OMat-S v1.0.0, corrected to this case's 10 RPBE points, proposed the structures. From 6 unlike places it found 1 site and traced 2 paths between sites, and 2 exchanges with one surface atom, of which DFT followed the lowest if it came within about 0.6 eV of the hops. Every energy here is DFT's, but which sites a saddle joins, and the stability of each point in other directions, rest on that corrected potential. An exchange that DFT didn't follow can still end far below the adatom's lowest site.", "left_out": "The energies have no zero-point or thermal part, and no spin–orbit coupling. The cell is neutral, and the surface has no defects but those named."}, "known_errors": ["Against 87 measured barriers on flat faces, mostly of metals, r²SCAN+rVV10's median error is 26% (0.08 eV), more often too high than too low, which misses our mark of 20%. Between cases that share an adatom or a substrate and differ by over 0.1 eV, it has the right order in 169 of 186 pairs, with a mean error of 47% of the mean difference. The measurements have errors too, and those of different laboratories sometimes differ severalfold. On the 67 that all three have, the median errors are 25% in r²SCAN+rVV10, 26% in PBEsol and 19% in RPBE.", "Against 26 measured adsorption energies of metal atoms, nearly all on metals, r²SCAN+rVV10's median error is 26% (0.53 eV; always guessing the measured median gives 15%), and it binds too strongly in 21. That misses our mark of 10%.", "A harder search from other starts, begun on another potential, was made for 24 random cases of this sort. It changed none of 31 barriers by over 0.03 eV, and 2 more had a value in only one of the searches. Rearranged structures are only met by chance, and it met one over 0.1 eV below the usual search's lowest in 1 of those cases. In one its lowest site was 1.6 eV (20%) higher.", "In 15 random cases on flat metals, two more layers with a finer k-mesh and more vacuum changed barriers by a mean of 0.01 eV (2% of their mean size) and at most 0.03 eV, and adsorption energies by a mean of 0.04 eV (1% or less of their mean size) and at most 0.14 eV. In 1 case the larger cell gave no barrier. In one more the two cells' lowest sites were unlike structures, 2.8 eV apart.", "In 11 random cases on flat metals, a wider cell changed barriers by a mean of 0.01 eV (3% of their mean size) and at most 0.07 eV, and adsorption energies by a mean of 0.04 eV (1% of their mean size) and at most 0.11 eV. In one more the two cells' lowest sites were unlike structures, 1.1 eV apart."], "meanings": "An adsorption energy is from the clean slab and the free atom, and is negative where the atom binds. A barrier for hopping is the highest saddle on the lowest route that was found from the adatom's lowest site to a copy of it, less that site's energy. A structure counts as rearranged, and not as a site, if an atom of the slab has left its place, or if the adatom lies over 2 Å below where it would touch the slab from above (by covalent radii).", "energies_eV": {"barrier for hopping, in the easiest direction": {"RPBE": 0.355, "r²SCAN+rVV10": 0.384}, "adsorption energy": {"RPBE": -4.845, "r²SCAN+rVV10": -5.753}}, "rates_per_second": {"about": "At 25, 100, 250 and 400 °C, for crossing one copy of that saddle from the site that its barrier counts from, by transition-state theory with no tunnelling or recrossing. Every method takes RPBE's prefactors, which treat the adatom alone, on a held slab, as a quantum harmonic oscillator. The prefactors haven't been checked against measurements, and an error of 0.1 eV in a barrier changes a rate 49-fold at 25 °C and 5.6-fold at 400 °C.", "hopping, in the easiest direction": {"prefactor": "1.9e12, 1.9e12, 1.9e12, 1.9e12 (from vibrations of 1.8, 3.3 and 5.6 THz at the site, and 3.1 and 5.8 THz across the saddle)", "RPBE": "1.9e6, 3.0e7, 7.1e8, 4.1e9", "r²SCAN+rVV10": "6.1e5, 1.2e7, 3.7e8, 2.5e9"}}, "routes_in_RPBE": {"barrier for hopping, in the easiest direction": "Routes of this height span the whole plane. On the corrected potential one of them has 1 move, of 2.5 Å, and advances by (0.8, -2.3) Å."}, "sites_and_saddles_in_RPBE": {"lowest site": {"place": "a long bridge (the lattice's own site)", "nearest_neighbours_A": "2 Fe at 2.37, 2 Fe at 2.61", "height_over_the_clean_slab's_outermost_atom_A": 1.76, "most_displaced_atom_of_the_slab": "Fe, by 0.10 Å", "adatom's_Bader_charge_e": -0.44, "adatom's_Hirshfeld_moment_muB_along_the_top_layer's": 1.05, "change_in_the_work_function_eV": -0.21, "atoms_around_the_adatom_A": "Rh 0.00 0.00 0.00; Fe 0.87 1.23 -1.83; Fe -0.88 -1.23 -1.82; Fe 1.63 -1.15 -1.68; Fe -1.63 1.15 -1.68; Fe 0.00 0.00 -3.81; Fe 3.31 1.16 -1.74; Fe 0.00 -3.51 -1.74; Fe -0.01 3.51 -1.74; Fe -3.32 -1.16 -1.74"}, "saddle of the hop": {"energy_over_the_lowest_site_eV": 0.355, "place": "a short bridge", "nearest_neighbours_A": "2 Fe at 2.32", "height_over_the_clean_slab's_outermost_atom_A": 1.81, "most_displaced_atom_of_the_slab": "Fe, by 0.13 Å", "adatom's_Bader_charge_e": -0.39, "adatom's_Hirshfeld_moment_muB_along_the_top_layer's": 1.08, "change_in_the_work_function_eV": -0.22, "adatom's_rough_share_of_the_motion_along_the_path": 0.92, "atoms_around_the_adatom_A": "Rh 0.00 0.00 0.00; Fe -0.46 1.23 -1.91; Fe 0.46 -1.24 -1.91; Fe 2.00 1.12 -1.71; Fe -1.99 -1.14 -1.71; Fe -2.91 1.18 -1.78; Fe 2.91 -1.19 -1.78; Fe -1.25 -0.02 -3.87; Fe 1.25 0.01 -3.87; Fe 1.22 3.48 -1.82; Fe -1.22 -3.49 -1.81; Fe -1.26 3.51 -1.80; Fe 1.27 -3.52 -1.79"}}, "clean_surface": {"work_function_eV": {"RPBE": 4.62, "r²SCAN+rVV10": 4.99}, "top_layer's_d_band_centre_from_the_Fermi_level_eV": {"RPBE": {"Fe": -0.7}}, "largest_Hirshfeld_moment_of_an_atom_muB": {"RPBE": 2.73, "r²SCAN+rVV10": 2.88}}, "free_atom": {"moment_muB": {"RPBE": 3.0, "r²SCAN+rVV10": 3.0}}, "run_times": ["r²SCAN+rVV10 relaxation of a bulk metal in the DFT code (1 atoms): 10 s on 8 vCPUs (AMD EPYC).", "r²SCAN+rVV10 relaxation of a clean slab (64 atoms): 313 s on 16 vCPUs (AMD EPYC).", "RPBE relaxation of a bulk metal in the DFT code (1 atoms): 7 s on 8 vCPUs (AMD EPYC).", "RPBE relaxation of a clean slab, 2 runs (64 atoms): 170 to 349 s each on 16 vCPUs (Intel Xeon).", "search for sites and paths on the learned potential PET-OMat-S v1.0.0 (65 atoms): 109 s on 8 vCPUs (Intel Xeon).", "RPBE single points that steer the search in the DFT code, 2 runs (65 atoms): 14 to 17 s each on one H100.", "search for sites and paths on the learned potential PET-OMat-S v1.0.0, corrected to the DFT points so far, 2 runs (65 atoms): 124 to 133 s each on 8 vCPUs (Intel Xeon).", "RPBE points that settle a minimum, and its search for lower states, in the DFT code (65 atoms): 36 s on one H100.", "RPBE points that settle a saddle, and its search for lower states, in the DFT code (65 atoms): 38 s on one H100.", "RPBE single point of a clean slab, with the search for lower states, in the DFT code (64 atoms): 142 s on 16 vCPUs (AMD EPYC).", "RPBE states of a free atom in the DFT code (1 atoms): 13 s on 8 vCPUs (AMD EPYC).", "RPBE single points for the adatom's vibrations in the DFT code, 2 runs (65 atoms): 24 to 33 s each on one H100.", "r²SCAN+rVV10 single point of a clean slab, with the search for lower states, in the DFT code (64 atoms): 958 s on 16 vCPUs (Intel Xeon).", "r²SCAN+rVV10 states of a free atom in the DFT code (1 atoms): 51 s on 8 vCPUs (AMD EPYC).", "r²SCAN+rVV10 points that settle a minimum, and its search for lower states, in the DFT code (65 atoms): 38 s on one H100.", "r²SCAN+rVV10 points that settle a saddle, and its search for lower states, in the DFT code (65 atoms): 52 s on one H100."]}